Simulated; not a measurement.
{"formula": "Tl2HfI6", "space_group": "R-3", "property": "electric field gradients and quadrupole couplings", "method": {"name": "r²SCAN+rVV10", "program": "dft", "known_error": "In our tests on 74 crystals, 83 quadrupole couplings of various elements lay typically 10% from the measured ones, and within 25% four times in five, though small ones can be far off."}, "notes": ["The gradients are for atoms at rest. Vzz is the tensor's principal value of largest size. A coupling is the size of eQVzz/h, for the isotope's tabulated quadrupole moment Q (Stone, IAEA, INDC(NDS)-0833, 2021).", "Spin–orbit coupling is left out, which can move the gradients at and beside Tl, Hf and I. In our tests it moved some heavy elements' by next to nothing, and Bi's in Bi₂Se₃ by over half.", "We haven't compared a gradient at Tl with measurement, so the known error doesn't cover it.", "The remaining notes are on the crystal's structure and ground state.", "The gap of a halide in r²SCAN+rVV10 is typically 25 to 35% too narrow, by our tests.", "With spin–orbit coupling a gap in r²SCAN+rVV10 is usually too narrow, so it needn't be nearer the real one than the gap without."], "caution": "The crystal's structure or ground state is in some doubt; see the notes after the results.", "structure": {"cell": {"a": 8.043, "c": 19.25}, "sites": [["Tl", "6c", 0, 0, 0.2855], ["Hf", "3a", 0, 0, 0], ["I", "18f", 0.0837, 0.3216, 0.085]], "relaxed_in": "r²SCAN+rVV10", "starting_structure": "a calculated one, made by putting other elements into a structure from the Materials Project or the Crystallography Open Database and relaxing it with the learned potential PET-OMat"}, "values": {"sites": {"Tl": {"Vzz_1e21_V_per_m2": 4.46, "asymmetry": 0.0}, "Hf": {"Vzz_1e21_V_per_m2": 1.18, "asymmetry": 0.0, "isotope": "177Hf", "quadrupole_coupling_size_MHz": 95.8, "highest_NQR_line_MHz": 20.5}, "I": {"Vzz_1e21_V_per_m2": 17.1, "asymmetry": 0.08, "Vzz_axis": "towards a neighbouring Hf", "isotope": "127I", "quadrupole_coupling_size_MHz": 284, "highest_NQR_line_MHz": 85.1}}}, "ground_state": {"method": "r²SCAN+rVV10", "program": "dft", "energy_above_hull_meV_per_atom": 17, "magnetic_order": "none"}, "notes_on_the_results": {"notes": ["Among the atoms of I, Vzz lies along 3 different directions.", "By Löwdin's projections, I's p orbital along the axis of Vzz holds 1.68 electrons, and the two across it 1.78 each on average. These counts move charge from anions to cations, so they compare only between sites with like neighbours, and to about 0.03 electron. In our tests an imbalance of under 0.2 electron followed the gradient poorly.", "The remaining notes are on the crystal's structure and ground state.", "The crystal's relaxation moved far from the starting structure.", "The crystal lies 17 meV per atom above another structure of this formula, one from Alexandria in space group P2_1/c."]}, "run_times": {"this_property": ["r²SCAN+rVV10 single point with electric field gradients (9 atoms, 5×5×5 k-mesh): 35 s on 4 vCPUs (Intel Xeon).", "r²SCAN+rVV10 single point (9 atoms, 5×5×5 k-mesh): 27 s on 4 vCPUs (Intel Xeon).", "Together these used 4.1 vCPU-minutes."]}}